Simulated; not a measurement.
{"formula": "Pd2PtSn8", "space_group": "P-1", "property": "Mössbauer parameters", "of": {"nucleus": "119Sn"}, "method": {"name": "r²SCAN", "program": "dft", "known_error": "In our tests its isomer shifts missed 27 measured ones by 0.12 mm/s on average, and its splittings were typically a quarter off, and too large for tin(II)."}, "notes": ["The parameters are for atoms at rest. Velocities are for the γ ray of 23.87 keV. The splitting has the sign of eQVzz, for the excited level's tabulated quadrupole moment Q of −132 mb (Stone, IAEA, INDC(NDS)-0833, 2021). A site's number counts its element's sites in the structure's order.", "The isomer shift is against CaSnO₃ or SnO₂, from the density at the nucleus by a straight line that is fitted to the measured shifts of 27 sites. How well it ranks similar crystals hasn't been tested.", "Spin–orbit coupling is left out, which can move the gradients at and beside Pt and Sn. In our tests it moved some heavy elements' by next to nothing, and Bi's in Bi₂Se₃ by over half.", "Where the asymmetry is near 1, the signs and Vzz's axis say little.", "The remaining notes are on the crystal's structure and ground state.", "r²SCAN puts grey tin, the reference for Sn, about 0.1 eV per atom too far below white tin, the metal (against the real difference in Mehl et al., arXiv:2010.07168). So a metal's formation energy can be about 0.1 eV too high for each Sn atom, as our fit to measured intermetallics also finds, with a wide scatter. That changes its energy above the hull only where elemental Sn is a competing phase."], "structure": {"cell": {"a": 5.273, "b": 6.796, "c": 8.319, "alpha": 73.66, "beta": 89.14, "gamma": 73.04}, "sites": [["Pd", "2i", 0.1868, 0.4148, 0.393], ["Pt", "1a", 0, 0, 0], ["Sn", "2i", 0.1983, 0.1127, 0.2408], ["Sn", "2i", 0.2393, 0.2105, 0.7522], ["Sn", "2i", 0.2723, 0.716, 0.5416], ["Sn", "2i", 0.3754, 0.6187, 0.1127]], "relaxed_in": "r²SCAN", "starting_structure": "a calculated one from the Alexandria database"}, "values": {"sites": {"Sn1": {"isomer_shift_mm_per_s": 2.38, "quadrupole_splitting_mm_per_s": 1.54, "Vzz_1e21_V_per_m2": -18.3, "asymmetry": 0.27, "Vzz_axis": "at 13° to its shortest bond (to Pt)"}, "Sn2": {"isomer_shift_mm_per_s": 2.37, "quadrupole_splitting_mm_per_s": 0.93, "Vzz_1e21_V_per_m2": -10.3, "asymmetry": 0.76, "Vzz_axis": "at 15° to its shortest bond (to Pt)"}, "Sn3": {"isomer_shift_mm_per_s": 2.43, "quadrupole_splitting_mm_per_s": 0.66, "Vzz_1e21_V_per_m2": -7.82, "asymmetry": 0.33, "Vzz_axis": "along a"}, "Sn4": {"isomer_shift_mm_per_s": 2.2, "quadrupole_splitting_mm_per_s": 0.56, "Vzz_1e21_V_per_m2": -6.07, "asymmetry": 0.81, "Vzz_axis": "at 33° to its shortest bond (to Pt)"}}, "mean_isomer_shift_mm_per_s": 2.34}, "ground_state": {"method": "r²SCAN", "program": "dft", "energy_above_hull_meV_per_atom": 114, "magnetic_order": "none"}, "notes_on_the_results": {"notes": ["By Löwdin's projections, Sn1's valence shell holds 1.57 s and 2.46 p electrons, of which the p orbital along the axis of Vzz holds 0.93 electrons, and the two across it 0.76 each on average; Sn2's valence shell holds 1.56 s and 2.45 p electrons, of which the p orbital along the axis of Vzz holds 0.89 electrons, and the two across it 0.78 each on average; Sn3's valence shell holds 1.56 s and 2.41 p electrons, of which the p orbital along the axis of Vzz holds 0.87 electrons, and the two across it 0.77 each on average. These counts move charge from anions to cations, so they compare only between sites with like neighbours, and to about 0.03 electron. In our tests an imbalance of under 0.2 electron followed the gradient poorly. In a few test crystals an s electron was worth about +3.6 mm/s of shift, and a p electron −0.4."]}, "run_times": {"this_property": ["r²SCAN single point with electric field gradients, 2 runs (11 atoms): 20 s (336 k-points) and 46 s (756 k-points) on 16 vCPUs (Intel Xeon).", "r²SCAN single point (11 atoms, 336 k-points): 32 s on 16 vCPUs (Intel Xeon).", "Together these used 26 vCPU-minutes."]}}